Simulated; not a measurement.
{"formula": "ZnIn5", "space_group": "C2/m", "property": "Bader charges", "method": {"name": "r²SCAN, with Bader's analysis of the density", "program": "our DFT code", "known_error": "In our tests on over 100 crystals, our DFT code's and VASP's mean charges of an element differed by 0.01 e in the median, and by about 0.3 e at most, in perchlorates, where our DFT code's match a calculation with all the electrons."}, "notes": ["A Bader charge is not an oxidation state: in a salt it's usually smaller, and in an alloy it also counts how the atoms share the space.", "Our own script averages the atoms' charges, and gives any maximum of the density on a bond between two like atoms of a non-metal or metalloid to those atoms.", "Electrons between the atoms, as in an electride, count as an atom's unless the density has a maximum there."], "structure": {"cell": {"a": 13.317, "b": 3.23, "c": 7.043, "beta": 104.21}, "sites": [["Zn", "2a", 0, 0, 0], ["In", "2c", 0, 0, 0.5], ["In", "4i", 0.3322, 0, 0.6818], ["In", "4i", 0.3485, 0, 0.1468]], "relaxed_in": "r²SCAN", "starting_structure": "a calculated one from the Alexandria database"}, "values": {"mean_charges_e": {"Zn": -0.08, "In": 0.02}, "mean_basin_volumes_Å3": {"Zn": 19.4, "In": 25.5}}, "ground_state": {"method": "r²SCAN", "program": "our DFT code", "energy_above_hull_meV_per_atom": 78, "magnetic_order": "none"}, "run_times": {"this_property": ["Our DFT code, r²SCAN single point with Bader charges (6 atoms, 648 k-points): 32 s on 4 vCPUs (AMD EPYC)."]}}